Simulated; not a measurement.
{"formula": "Sc2MgIr4Ga", "space_group": "P4/mmm", "property": "electric field gradients and quadrupole couplings", "method": {"name": "r²SCAN", "program": "dft", "known_error": "These runs use's own PAW data, which differ from the ground state's."}, "notes": ["The gradients are for atoms at rest. Vzz is the tensor's principal value of largest size. A coupling is the size of eQVzz/h, for the isotope's tabulated quadrupole moment Q (Stone, IAEA, INDC(NDS)-0833, 2021). A site's number counts its element's sites in the structure's order.", "Spin–orbit coupling is left out, which can move the gradients at and beside Ir. In our tests it moved some heavy elements' by next to nothing, and Bi's in Bi₂Se₃ by over half."], "caution": "Some of these results are doubtful; see the notes after them.", "structure": {"cell": {"a": 4.426, "c": 6.259}, "sites": [["Sc", "1a", 0, 0, 0], ["Sc", "1d", 0.5, 0.5, 0.5], ["Mg", "1b", 0, 0, 0.5], ["Ir", "4i", 0, 0.5, 0.245], ["Ga", "1c", 0.5, 0.5, 0]], "relaxed_in": "r²SCAN", "starting_structure": "a calculated one from the Open Quantum Materials Database"}, "values": {"sites": {"Sc1": {"Vzz_1e21_V_per_m2": -0.42, "asymmetry": 0.0, "isotope": "45Sc", "quadrupole_coupling_size_MHz": 2.26, "highest_NQR_line_MHz": 0.484}, "Sc2": {"Vzz_1e21_V_per_m2": 0.95, "asymmetry": 0.0, "isotope": "45Sc", "quadrupole_coupling_size_MHz": 5.06, "highest_NQR_line_MHz": 1.08}, "Mg": {"Vzz_1e21_V_per_m2": 0.1, "asymmetry": 0.0, "isotope": "25Mg", "quadrupole_coupling_size_MHz": 0.47, "highest_NQR_line_MHz": 0.141}, "Ir": {"Vzz_1e21_V_per_m2": 2.59, "asymmetry": 0.51, "Vzz_axis": "at right angles to c", "isotope": "191Ir", "quadrupole_coupling_size_MHz": 51.1, "highest_NQR_line_MHz": 26.6}, "Ga": {"Vzz_1e21_V_per_m2": null}}}, "ground_state": {"method": "r²SCAN", "program": "dft", "energy_above_hull_meV_per_atom": 4, "magnetic_order": "none"}, "notes_on_the_results": {"notes": ["In 10²¹ V/m², Vzz comes out as +0.08 (asymmetry 0.00) at Ga. That isn't given as a value, since it changes much with the k-points.", "At Ir, a coarser mesh of k-points changes the gradient by 15%.", "By Löwdin's projections in the DFT code, Ir's d orbitals hold 8.22 electrons, and dxy + dx²−y² − (dxz + dyz)/2 − dz² is −0.06, with z along the axis of Vzz. These counts move charge from anions to cations, so they compare only between sites with like neighbours, and to about 0.03 electron. A positive imbalance makes Vzz more positive, but uneven p orbitals, which aren't counted, often outweigh it.", "The gradient at Ir is less sure than the known error says.", "At Sc1, Sc2 and Mg, a coarser mesh of k-points may change the gradient by up to a quarter, or by 0.04 × 10²¹ V/m² where it is small."]}, "run_times": {"this_property": ["r²SCAN single point with electric field gradients (8 atoms, 3,042 k-points): 2.0 min on 4 vCPUs (Intel Xeon).", "r²SCAN single point with electric field gradients on a coarser k-mesh as a check (8 atoms, 1,400 k-points): 66 s on 4 vCPUs (Intel Xeon).", "r²SCAN single point (8 atoms, 720 k-points): 13 s on 4 vCPUs (AMD EPYC).", "Together these used 13 vCPU-minutes."]}}